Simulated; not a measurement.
{"formula": "Ca5La", "space_group": "P-6m2", "property": "orbital make-up of the electronic states", "method": {"name": "r²SCAN, with Löwdin's projections of the states", "program": "our DFT code", "known_error": "In our tests on 61 crystals, our DFT code and VASP agreed within 0.05 eV on a centre and 1 point on a share nine times in ten, but another choice of orbitals often changes a share by 10 to 60% of itself, and typically moves a centre by 0.1 eV, or by 0.3 for an early metal's d and 0.7 for a metal's p."}, "notes": ["Our DFT code projects the states on free atoms' orbitals, made orthogonal by Löwdin's method, and our own script averages over energy, so counts and shares are approximate.", "A shell's centre is the mean energy of the middle 80% of its filled states, over all its element's atoms, and its marks are the means around their 10% and 90% points. Its count includes its share of the bonds, so a formally empty shell has one too.", "Energies are from the Fermi level, and states are counted down to −12 eV, or −17 for La 5d. A shell may have gaps between its marks, so its centre is a mean and needn't be a level. Weight in a distant band can pull a mark far out, and the centre too.", "Densities of states are of both spins, and are converged to about 5%, except beside narrow peaks and in dips. Those at the Fermi level are averaged over about 0.1 eV, so beside a steep edge they take in its tail.", "The rest of the states lies in shells that aren't named, such as most elements' outer s, or in no orbital, as between the atoms. Most metals' empty p shells aren't projected on, so their neighbours' counts and shares take in part of that weight.", "The empty d shell of Ca is projected on for the shares, and not for the counts.", "The d shells of Ca and La are wide enough to take in part of the neighbours' states, so their weight in the filled states and at the Fermi level can be too high.", "The f shell of La is empty in the free atom, so its count is mixed in from other states, and its weight in the filled states and at the Fermi level depends much on the projection.", "The remaining notes are on the crystal's structure and ground state.", "r²SCAN can give a metal moments that are too large, or that the real one lacks, and can choose the wrong order."], "values": {"filled_shells": {"La 5d": {"electrons_per_atom": 2.6, "centre_eV": -0.79, "lower_mark_eV": -1.5, "upper_mark_eV": -0.3}, "La 4f": {"electrons_per_atom": 0.1, "centre_eV": -0.65, "lower_mark_eV": -1.4, "upper_mark_eV": -0.2}}, "states_at_the_fermi_level_per_eV_per_atom": 0.46, "mean_states_per_eV_per_atom_in_ranges_from_the_fermi_level": {"−1.5 to 0 eV": 0.92, "−0.3 to 0 eV": 0.75, "0 to 0.3 eV": 0.82, "0 to 1.5 eV": 1.39}, "shares_at_the_fermi_level_percent": {"Ca 3d": 56, "La 5d": 16, "La 4f": 1, "the rest": 27}, "states_at_the_fermi_level_per_eV_per_atom_of_its_element": {"Ca 3d": 0.31, "La 5d": 0.45, "La 4f": 0.042}}, "structure": {"cell": {"a": 3.918, "c": 19.189}, "sites": [["Ca", "1a", 0, 0, 0], ["Ca", "2g", 0, 0, 0.336], ["Ca", "2h", "1/3", "2/3", 0.1673], ["La", "1d", "1/3", "2/3", 0.5]], "relaxed_in": "r²SCAN", "starting_structure": "a calculated one from the Alexandria database"}, "ground_state": {"method": "r²SCAN", "program": "our DFT code", "energy_above_hull_meV_per_atom": 5, "magnetic_order": "antiferromagnetic"}, "notes_on_the_results": {"notes": ["Within 1.5 eV of the Fermi level the density of states, per eV and atom and averaged over about 0.1 eV, is highest (2.23) at +0.75 eV. It stays above half of that from +0.23 to +1.08 eV. Within 1.5 eV of the Fermi level it is lowest (0.46) at the Fermi level."]}, "run_times": {"this_property": ["Our DFT code, r²SCAN single point with density of states, 2 runs (12 atoms, 363 k-points, 1,083-point k-mesh for the density of states, spin-polarised): 6.7 to 7.0 min each on 16 vCPUs (AMD EPYC).", "Of these, the runs added for the analysis of the shells (methods run: r²SCAN) used 1.9 vCPU-hours.", "Of these, the runs added for the analysis of the Fermi level (methods run: r²SCAN) used 1.8 vCPU-hours.", "A calculation may also rest on runs that weren't added for it."]}}